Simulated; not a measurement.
{"formula": "V2CrSi", "space_group": "P4_2/mmc", "property": "Bader charges", "method": {"name": "r²SCAN, with Bader's analysis of the density", "program": "our DFT code", "known_error": "In our tests on over 100 crystals, our DFT code's and VASP's mean charges of an element differed by 0.01 e in the median, and by about 0.3 e at most, in perchlorates, where our DFT code's match a calculation with all the electrons."}, "notes": ["A Bader charge is not an oxidation state: in a salt it's usually smaller, and in an alloy it also counts how the atoms share the space.", "Our own script averages the atoms' charges, and gives any maximum of the density on a bond between two like atoms of a non-metal or metalloid to those atoms.", "Electrons between the atoms, as in an electride, count as an atom's unless the density has a maximum there.", "The remaining notes are on the crystal's structure and ground state.", "r²SCAN can give a metal moments that are too large, or that the real one lacks, and can choose the wrong order."], "values": {"mean_charges_e": {"V": 0.58, "Cr": 0.14, "Si": -1.3}, "mean_basin_volumes_Å3": {"V": 10.6, "Cr": 11.7, "Si": 16.4}}, "structure": {"cell": {"a": 4.61, "c": 4.636}, "sites": [["V", "4j", 0.249, 0, 0], ["Cr", "2f", 0.5, 0.5, 0.25], ["Si", "2c", 0, 0.5, 0]], "relaxed_in": "r²SCAN", "starting_structure": "a calculated one from the Open Quantum Materials Database"}, "ground_state": {"method": "r²SCAN", "program": "our DFT code", "energy_above_hull_meV_per_atom": 0, "magnetic_order": "antiferromagnetic"}, "run_times": {"this_property": ["Our DFT code, r²SCAN single point with Bader charges (16 atoms, 448 k-points, spin-polarised): 34 s on 16 vCPUs (AMD EPYC)."]}}